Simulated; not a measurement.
{"formula": "CaAg2Zn2", "space_group": "I4/mmm", "property": "electric field gradients and quadrupole couplings", "method": {"name": "r²SCAN", "program": "dft", "known_error": "In our tests on 74 crystals, 83 quadrupole couplings of various elements lay typically 10% from the measured ones, and within 25% four times in five, though small ones can be far off."}, "notes": ["The gradients are for atoms at rest. Vzz is the tensor's principal value of largest size. A coupling is the size of eQVzz/h, for the isotope's tabulated quadrupole moment Q (Stone, IAEA, INDC(NDS)-0833, 2021)."], "caution": "Some of these results are doubtful; see the notes after them.", "structure": {"cell": {"a": 4.249, "c": 11.087}, "sites": [["Ca", "2a", 0, 0, 0], ["Ag", "4d", 0, 0.5, 0.25], ["Zn", "4e", 0, 0, 0.3901]], "relaxed_in": "r²SCAN", "starting_structure": "a calculated one from the Alexandria database"}, "values": {"sites": {"Ca": {"Vzz_1e21_V_per_m2": 0.52, "asymmetry": 0.0, "isotope": "43Ca", "quadrupole_coupling_size_MHz": 0.518, "highest_NQR_line_MHz": 0.111}, "Ag": {"Vzz_1e21_V_per_m2": null}, "Zn": {"Vzz_1e21_V_per_m2": -2.58, "asymmetry": 0.0, "Vzz_axis": "along c (towards a neighbouring Zn)", "isotope": "67Zn", "quadrupole_coupling_size_MHz": 7.61, "highest_NQR_line_MHz": 2.28}}}, "ground_state": {"method": "r²SCAN", "program": "dft", "energy_above_hull_meV_per_atom": 44, "magnetic_order": "none"}, "notes_on_the_results": {"notes": ["In 10²¹ V/m², Vzz comes out as +0.11 (asymmetry 0.00) at Ag. That isn't given as a value, since it changes much with the k-points.", "At Zn, a coarser mesh of k-points changes the gradient by 8%.", "At Ca, a coarser mesh of k-points may change the gradient by up to a quarter, or by 0.04 × 10²¹ V/m² where it is small."]}, "run_times": {"this_property": ["r²SCAN single point with electric field gradients, 2 runs (5 atoms): 18 s (1,944 k-points) and 31 s (4,000 k-points) on 4 vCPUs (AMD EPYC)."]}}